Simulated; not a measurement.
{"formula": "BaSrCu2Se2F2", "space_group": "P4mm", "property": "Pockels effect", "method": {"name": "r²SCAN perturbation theory for χ⁽²⁾, the Raman tensors, the Born charges and the vibrations at Γ, in a clamped cell at 0 K and at low optical frequency", "program": "The DFT code, with our own scripts for combining those by Veithen, Gonze and Ghosez's formula", "known_error": "In our tests on ten bulk crystals with gaps over 1.5 eV in r²SCAN, a main entry was typically 16% from the measured one and 0.6 to 1.3 times it, but three or four times off against films of AlN and GaN, and other entries were rougher."}, "notes": ["r is in Voigt's notation, with x, y and z along a, b and c. Symmetry gives the entries that aren't listed, and all change sign in the inverted crystal.", "Each largest value is over all polarisations of the light and directions of the field. The field's sense, which isn't given, is the one that makes r positive, and its parts' signs follow that.", "A field E changes the refractive index n by −n³rE/2.", "Copper's filled 3d levels lie too high in r²SCAN, which often makes the gap far too narrow, so the electrons' response may be several times too large.", "The remaining notes are on the crystal's structure and ground state.", "r²SCAN puts Cu's and Ag's filled d levels too high, so such a compound's gap is typically 0.6 to 1.1 eV too narrow, and can close."], "values": {"largest_r_pm_per_V": 1.75, "largest_n3r_pm_per_V": 25.8, "largest_n3r_over_the_permittivity_along_the_field_pm_per_V": 2.17, "of_the_largest_r": {"light_polarised": "at θ = 90° from z, at any φ", "field": "along c", "electrons_part_pm_per_V": 0.59, "ions_part_pm_per_V": 1.16, "clamped_permittivity_along_the_field": 11.9, "vibrations_that_give_most": [{"frequency_cm-1": 92, "part_pm_per_V": 0.57, "kinetic_energy": "33% on Ba, 24% on Cu, 23% on Se and 18% on Sr"}, {"frequency_cm-1": 284, "part_pm_per_V": 0.52, "kinetic_energy": "87% on F"}]}, "r_pm_per_V": {"r13": 1.75, "r33": -1.1, "r51": 0.33}, "electrons_parts_pm_per_V": {"r13": 0.59, "r33": 0.02, "r51": 0.85}, "ions_parts_pm_per_V": {"r13": 1.16, "r33": -1.12, "r51": -0.52}, "refractive_indices_for_light_polarised": {"across c": 2.452, "along c": 2.057}}, "structure": {"cell": {"a": 4.134, "c": 9.022}, "sites": [["Ba", "1a", 0, 0, 0], ["Sr", "1b", 0.5, 0.5, 0.3323], ["Cu", "2c", 0.5, 0, 0.659], ["Se", "1a", 0, 0, 0.501], ["Se", "1b", 0.5, 0.5, 0.8199], ["F", "2c", 0.5, 0, 0.1803]], "relaxed_in": "r²SCAN", "starting_structure": "a calculated one from the Open Quantum Materials Database"}, "ground_state": {"method": "r²SCAN", "program": "dft", "energy_above_hull_meV_per_atom": 6, "magnetic_order": "none"}, "notes_on_the_results": {"notes": ["The electrons' response keeps r²SCAN's own gap, which is about 1.8 eV on its k-mesh, though a mesh can miss the band edges. The cell is clamped, as above its acoustic resonances, so the part that a piezoelectric strain adds is left out.", "The product n³r is largest for about the same light and field as r.", "The ratio of n³r to the clamped permittivity along the field is largest for about the same light and field as r."]}, "run_times": {"this_property": ["r²SCAN DFPT Raman tensors and χ⁽²⁾ with their ground state (8 atoms, 108 k-points, 500-point k-mesh for the density and further k-points of its own for the field's response): 3.0 min on 16 vCPUs (AMD EPYC).", "r²SCAN DFPT Γ-point phonons, permittivity and Born charges with their ground state (8 atoms, 100 k-points, further k-points of its own for the field's response): 36 s on 16 vCPUs (AMD EPYC).", "Together these used 57 vCPU-minutes."]}}